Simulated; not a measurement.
{"material": "Au(111) on TiSi₂(111) (C49 structure)", "family": "metal films on silicides and a germanide", "design": {"metal": "Au(111)", "substrate": "C49-TiSi2(111)"}, "interface": "Au(111) on TiSi₂(111) (C49 structure)", "metal_structure": "fcc", "model": "A clean film on a clean face, at 0 K. It is strained to a common cell with at least six of its atoms to a layer, and never to a smaller one or a multiple of that, even where the two lattices match, so it usually meets the face at many different sites. The work of adhesion is the work to part them, or twice the metal's surface energy if that is less. The contact angle follows from it by the Young–Dupré equation.", "method": "r²SCAN+rVV10 with PAW at 450 eV, in the DFT code. The learned potential PET-MAD searched for the face's reconstruction and the film's placing, and DFT relaxed the lowest that it found, with the ceramic's lower half held and the film's outer layers rigid. There is no dipole correction. Each material's crystal and surface energy, and an insulator's band edges, were calculated once beforehand, and aren't among this design's timed runs.", "check_against_measurements": {"summary": "No measurement of wetting was found for these crystals, so the values are unchecked. On insulating oxides and halides, the same method's changes were 0.73 J/m² off, against 0.84 for predicting none.", "properties": {}}, "work_of_adhesion_J_per_m2": 2.21, "work_to_part_J_per_m2": 2.21, "work_to_part_before_sides_relax_J_per_m2": 2.56, "work_to_part_by_PET_MAD_J_per_m2": 1.69, "contact_angle_degrees": 36, "metal_surface_energy_J_per_m2": 1.22, "ceramic_surface_energy_mean_of_both_faces_J_per_m2": 1.95, "first_layer_above_highest_ceramic_atom_angstrom": 1.75, "first_layer_to_nearest_ceramic_atom": {"Au–Si": {"least_angstrom": 2.41, "mean_angstrom": 2.56}, "Au–Ti": {"least_angstrom": 2.86, "mean_angstrom": 3.37}}, "in_the_top_angstrom_of_a_cell_of_the_bare_face": "3 Si and 1 Ti", "area_angstrom2": 102.9, "film_principal_strains": [0.0311, -0.0205], "angle_as_laid_between_film_shortest_in_plane_bond_and_face_shortest_repeat_degrees": 20.0, "k_mesh": [3, 2, 1], "crystals": ["TiSi₂ is indexed in Cmcm, with a = 3.521 Å, b = 13.469 Å, c = 3.562 Å, as DFT relaxed it. It started from the Materials Project's entry mp-1077503, which PET-MAD relaxed first."], "structure_relaxed_by_PET_MAD": {"cell_angstrom": [[-6.07, 4.929, 0.0], [-8.742, -9.859, 0.0], [0.0, 0.0, 29.241]], "elements": ["Si", "Si", "Si", "Ti", "Ti", "Ti", "Ti", "Ti", "Ti", "Si", "Si", "Si", "Si", "Si", "Si", "Si", "Si", "Si", "Si", "Si", "Si", "Ti", "Ti", "Ti", "Ti", "Ti", "Ti", "Si", "Si", "Si", "Si", "Si", "Si", "Si", "Si", "Si", "Si", "Si", "Si", "Ti", "Ti", "Ti", "Ti", "Ti", "Ti", "Si", "Si", "Si", "Si", "Si", "Si", "Si", "Si", "Si", "Si", "Si", "Si", "Ti", "Ti", "Ti", "Ti", "Ti", "Ti", "Si", "Si", "Si", "Si", "Si", "Si", "Si", "Si", "Si", "Au", "Au", "Au", "Au", "Au", "Au", "Au", "Au", "Au", "Au", "Au", "Au", "Au", "Au", "Au", "Au", "Au", "Au", "Au", "Au", "Au", "Au", "Au", "Au", "Au", "Au", "Au", "Au", "Au", "Au", "Au", "Au", "Au", "Au", "Au", "Au", "Au", "Au", "Au", "Au", "Au", "Au", "Au", "Au", "Au", "Au", "Au", "Au", "Au", "Au", "Au", "Au", "Au", "Au", "Au", "Au"], "positions_angstrom": [[-8.08, -6.868, 5.5], [-6.299, 2.991, 5.5], [-7.189, -1.939, 5.5], [-8.185, -4.316, 5.846], [-9.076, -9.245, 5.846], [-7.294, 0.614, 5.846], [-5.698, -6.085, 6.572], [-12.659, -6.085, 6.572], [-4.807, -1.156, 6.572], [-12.644, -3.538, 6.356], [-4.792, 1.391, 6.356], [-5.683, -3.538, 6.356], [-9.344, -0.308, 7.154], [-10.235, -5.237, 7.154], [-2.384, -0.308, 7.154], [-9.791, -2.762, 7.19], [-10.682, -7.691, 7.19], [-2.83, -2.762, 7.19], [-14.159, -4.496, 8.098], [-6.308, 0.433, 8.098], [-7.198, -4.496, 8.098], [-7.373, -1.949, 8.179], [-8.264, -6.878, 8.179], [-6.482, 2.98, 8.179], [-11.703, -3.685, 8.912], [-3.852, 1.244, 8.912], [-4.742, -3.685, 8.912], [-5.685, -6.065, 9.05], [-12.646, -6.065, 9.05], [-4.794, -1.136, 9.05], [-9.323, -2.85, 9.744], [-10.214, -7.779, 9.744], [-8.432, 2.079, 9.744], [-8.887, -0.384, 9.746], [-9.778, -5.313, 9.746], [-1.926, -0.384, 9.746], [-7.299, -7.039, 10.519], [-5.503, 2.814, 10.515], [-6.394, -2.124, 10.494], [-14.365, -4.478, 10.681], [-6.511, 0.449, 10.67], [-7.4, -4.477, 10.671], [-10.816, -1.312, 11.408], [-11.695, -6.249, 11.404], [-3.849, -1.324, 11.396], [-11.904, -3.688, 11.507], [-4.003, 1.238, 11.492], [-4.911, -3.695, 11.516], [-8.463, -0.467, 12.206], [-9.352, -5.394, 12.204], [-1.5, -0.491, 12.188], [-8.909, -2.922, 12.187], [-9.799, -7.848, 12.214], [-8.02, 1.992, 12.232], [-13.452, -4.616, 13.272], [-5.493, 0.274, 13.139], [-6.431, -4.624, 13.224], [-7.393, -6.973, 13.045], [-5.61, 2.819, 13.013], [-6.493, -2.082, 12.966], [-10.815, -3.849, 13.765], [-2.92, 1.033, 13.815], [-3.852, -3.881, 13.848], [-11.039, -1.322, 14.267], [-11.914, -6.228, 14.136], [-4.047, -1.34, 14.205], [-8.376, -2.847, 14.579], [-9.14, -8.001, 14.562], [-7.463, 1.928, 14.69], [-7.65, -0.471, 14.568], [-8.723, -5.289, 14.597], [-0.842, -0.491, 14.542], [-13.478, -4.653, 16.56], [-16.787, -0.55, 16.234], [-13.992, -1.846, 16.462], [-15.712, -6.354, 16.764], [-13.143, -7.455, 15.849], [-16.446, -3.41, 16.643], [-17.98, -8.057, 16.586], [-15.24, -9.304, 16.66], [-18.566, -5.22, 16.455], [-20.19, -9.858, 16.442], [-17.566, -11.049, 16.609], [-20.624, -7.169, 15.787], [-20.042, -12.636, 16.401], [-22.924, -8.874, 16.753], [-14.526, -3.312, 18.952], [-11.694, -4.354, 18.858], [-15.021, -0.515, 18.962], [-16.866, -5.028, 19.001], [-13.988, -6.139, 18.987], [-17.353, -2.189, 18.945], [-19.137, -6.815, 18.903], [-16.334, -7.897, 19.036], [-19.598, -3.998, 18.886], [-21.333, -8.613, 18.967], [-18.622, -9.66, 18.958], [-15.817, -10.767, 18.991], [-20.968, -11.424, 18.898], [-18.176, -12.474, 18.986], [-15.608, -2.047, 21.374], [-12.816, -3.103, 21.374], [-10.024, -4.16, 21.374], [-17.915, -3.808, 21.374], [-15.123, -4.864, 21.374], [-12.331, -5.92, 21.374], [-20.222, -5.568, 21.374], [-17.43, -6.624, 21.374], [-14.638, -7.68, 21.374], [-22.529, -7.328, 21.374], [-19.737, -8.385, 21.374], [-16.944, -9.441, 21.374], [-22.044, -10.145, 21.374], [-19.252, -11.201, 21.374], [-13.423, -4.629, 23.741], [-16.701, -0.756, 23.741], [-13.909, -1.812, 23.741], [-15.73, -6.389, 23.741], [-12.938, -7.446, 23.741], [-16.216, -3.573, 23.741], [-18.037, -8.15, 23.741], [-15.245, -9.206, 23.741], [-18.523, -5.333, 23.741], [-20.344, -9.91, 23.741], [-17.552, -10.967, 23.741], [-20.83, -7.094, 23.741], [-19.859, -12.727, 23.741], [-23.136, -8.854, 23.741]]}, "structure_relaxed_by_DFT": {"cell_angstrom": [[-6.07, 4.929, 0.0], [-8.742, -9.859, 0.0], [0.0, 0.0, 29.241]], "elements": ["Si", "Si", "Si", "Ti", "Ti", "Ti", "Ti", "Ti", "Ti", "Si", "Si", "Si", "Si", "Si", "Si", "Si", "Si", "Si", "Si", "Si", "Si", "Ti", "Ti", "Ti", "Ti", "Ti", "Ti", "Si", "Si", "Si", "Si", "Si", "Si", "Si", "Si", "Si", "Si", "Si", "Si", "Ti", "Ti", "Ti", "Ti", "Ti", "Ti", "Si", "Si", "Si", "Si", "Si", "Si", "Si", "Si", "Si", "Si", "Si", "Si", "Ti", "Ti", "Ti", "Ti", "Ti", "Ti", "Si", "Si", "Si", "Si", "Si", "Si", "Si", "Si", "Si", "Au", "Au", "Au", "Au", "Au", "Au", "Au", "Au", "Au", "Au", "Au", "Au", "Au", "Au", "Au", "Au", "Au", "Au", "Au", "Au", "Au", "Au", "Au", "Au", "Au", "Au", "Au", "Au", "Au", "Au", "Au", "Au", "Au", "Au", "Au", "Au", "Au", "Au", "Au", "Au", "Au", "Au", "Au", "Au", "Au", "Au", "Au", "Au", "Au", "Au", "Au", "Au", "Au", "Au", "Au", "Au"], "positions_angstrom": [[-8.08, -6.868, 5.5], [-6.299, 2.991, 5.5], [-7.189, -1.939, 5.5], [-8.185, -4.316, 5.846], [-9.076, -9.245, 5.846], [-7.294, 0.614, 5.846], [-5.698, -6.085, 6.572], [-12.659, -6.085, 6.572], [-4.807, -1.156, 6.572], [-12.644, -3.538, 6.356], [-4.792, 1.391, 6.356], [-5.683, -3.538, 6.356], [-9.344, -0.308, 7.154], [-10.235, -5.237, 7.154], [-2.384, -0.308, 7.154], [-9.791, -2.762, 7.19], [-10.682, -7.691, 7.19], [-2.83, -2.762, 7.19], [-14.159, -4.496, 8.098], [-6.308, 0.433, 8.098], [-7.198, -4.496, 8.098], [-7.373, -1.949, 8.179], [-8.264, -6.878, 8.179], [-6.482, 2.98, 8.179], [-11.703, -3.685, 8.912], [-3.852, 1.244, 8.912], [-4.742, -3.685, 8.912], [-5.685, -6.065, 9.05], [-12.646, -6.065, 9.05], [-4.794, -1.136, 9.05], [-9.323, -2.85, 9.744], [-10.214, -7.779, 9.744], [-8.432, 2.079, 9.744], [-8.887, -0.384, 9.746], [-9.778, -5.313, 9.746], [-1.926, -0.384, 9.746], [-7.271, -7.049, 10.532], [-5.479, 2.808, 10.535], [-6.369, -2.134, 10.504], [-14.353, -4.49, 10.676], [-6.5, 0.436, 10.662], [-7.388, -4.492, 10.67], [-10.814, -1.313, 11.419], [-11.69, -6.246, 11.413], [-3.85, -1.326, 11.401], [-11.89, -3.692, 11.541], [-3.982, 1.235, 11.51], [-4.898, -3.701, 11.546], [-8.446, -0.469, 12.214], [-9.334, -5.391, 12.21], [-1.489, -0.494, 12.176], [-8.897, -2.922, 12.187], [-9.792, -7.85, 12.208], [-8.002, 1.98, 12.223], [-13.438, -4.61, 13.3], [-5.47, 0.28, 13.152], [-6.434, -4.615, 13.242], [-7.382, -6.985, 13.077], [-5.602, 2.818, 13.062], [-6.476, -2.081, 12.991], [-10.783, -3.859, 13.805], [-2.905, 1.032, 13.835], [-3.828, -3.887, 13.885], [-11.047, -1.315, 14.255], [-11.893, -6.216, 14.119], [-4.01, -1.318, 14.186], [-8.322, -2.888, 14.583], [-9.13, -8.028, 14.571], [-7.489, 1.906, 14.704], [-7.613, -0.493, 14.602], [-8.69, -5.319, 14.615], [-0.909, -0.513, 14.522], [-13.381, -4.666, 16.628], [-16.74, -0.6, 16.234], [-13.906, -1.888, 16.44], [-15.646, -6.38, 16.738], [-13.091, -7.433, 15.874], [-16.357, -3.463, 16.672], [-17.97, -8.099, 16.622], [-15.172, -9.304, 16.636], [-18.513, -5.22, 16.461], [-20.192, -9.856, 16.432], [-17.584, -11.075, 16.576], [-20.588, -7.161, 15.792], [-19.982, -12.659, 16.434], [-22.892, -8.909, 16.744], [-14.525, -3.336, 18.926], [-11.649, -4.358, 18.886], [-15.016, -0.555, 18.918], [-16.872, -5.067, 18.963], [-13.979, -6.157, 18.961], [-17.359, -2.201, 18.9], [-19.147, -6.818, 18.861], [-16.322, -7.932, 18.986], [-19.585, -4.006, 18.875], [-21.323, -8.62, 18.944], [-18.622, -9.686, 18.93], [-15.811, -10.788, 18.926], [-20.967, -11.427, 18.879], [-18.151, -12.492, 18.938], [-15.616, -2.056, 21.28], [-12.824, -3.112, 21.28], [-10.032, -4.168, 21.28], [-17.923, -3.816, 21.28], [-15.131, -4.872, 21.28], [-12.338, -5.929, 21.28], [-20.23, -5.576, 21.28], [-17.438, -6.633, 21.28], [-14.645, -7.689, 21.28], [-22.537, -7.337, 21.28], [-19.745, -8.393, 21.28], [-16.952, -9.45, 21.28], [-22.052, -10.154, 21.28], [-19.259, -11.21, 21.28], [-13.431, -4.638, 23.647], [-16.709, -0.765, 23.647], [-13.916, -1.821, 23.647], [-15.738, -6.398, 23.647], [-12.946, -7.454, 23.647], [-16.223, -3.581, 23.647], [-18.045, -8.158, 23.647], [-15.253, -9.215, 23.647], [-18.53, -5.342, 23.647], [-20.352, -9.919, 23.647], [-17.56, -10.975, 23.647], [-20.837, -7.102, 23.647], [-19.866, -12.736, 23.647], [-23.144, -8.863, 23.647]]}, "run_times": ["search of a film's placings with PET-MAD (128 atoms): 96 s on 16 vCPUs (AMD EPYC).", "r²SCAN+rVV10 relaxation of a slab, 5 runs (56 to 128 atoms): 39 to 603 s each on 16 vCPUs (AMD EPYC, Intel Xeon)."]}